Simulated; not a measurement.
{"formula": "TlAgI3", "space_group": "P2_1/m", "property": "orbital make-up of the electronic states", "method": {"name": "r²SCAN+rVV10, with Löwdin's projections of the states", "program": "our DFT code", "known_error": "In our tests on 61 crystals, our DFT code and VASP agreed within 0.05 eV on a centre and 1 point on a share nine times in ten, but another choice of orbitals often changes a share by 10 to 60% of itself, and typically moves a centre by 0.1 eV, or by 0.3 for an early metal's d and 0.7 for a metal's p."}, "notes": ["Our DFT code projects the states on free atoms' orbitals, made orthogonal by Löwdin's method, and our own script averages over energy, so counts and shares are approximate.", "A shell's centre is the mean energy of the middle 80% of its filled states, over all its element's atoms, and its marks are the means around their 10% and 90% points. Its count includes its share of the bonds, so a formally empty shell has one too.", "Energies are from the Fermi level, and states are counted down to −12 eV, or −17 for Tl 6s, Tl 6p and I 5p. A shell may have gaps between its marks, so its centre is a mean and needn't be a level. Weight in a distant band can pull a mark far out, and the centre too.", "Densities of states are of both spins, and are converged to about 5%, except beside narrow peaks and in dips. Those at the Fermi level are averaged over about 0.1 eV, so beside a steep edge they take in its tail.", "The rest of the states lies in shells that aren't named, such as most elements' outer s, or in no orbital, as between the atoms. Most metals' empty p shells aren't projected on, so their neighbours' counts and shares take in part of that weight.", "These states are calculated without spin–orbit coupling, which would split I 5p and Tl 6p."], "caution": "The crystal's structure or ground state is in some doubt; see the notes after the results.", "structure": {"cell": {"a": 7.514, "b": 5.748, "c": 8.251, "beta": 92.87}, "sites": [["Tl", "2e", 0.1972, 0.25, 0.2298], ["Ag", "2e", 0.3962, 0.25, 0.6559], ["I", "2e", 0.0786, 0.25, 0.8057], ["I", "2e", 0.6412, 0.25, 0.9333], ["I", "2e", 0.6579, 0.25, 0.4237]], "relaxed_in": "r²SCAN+rVV10", "starting_structure": "a calculated one from the Alexandria database"}, "values": {"filled_shells": {"Tl 6s": {"electrons_per_atom": 2.0, "centre_eV": -4.43, "lower_mark_eV": -5.4, "upper_mark_eV": -1.2}, "Tl 6p": {"electrons_per_atom": 1.0, "centre_eV": null, "lower_mark_eV": null, "upper_mark_eV": -0.9}, "Ag 4d": {"electrons_per_atom": 9.8, "centre_eV": -3.77, "lower_mark_eV": -4.6, "upper_mark_eV": -2.1}, "I 5p": {"electrons_per_atom": 5.2, "centre_eV": -1.98, "lower_mark_eV": -4.4, "upper_mark_eV": -0.5}}, "states_at_the_fermi_level_per_eV_per_atom": 0.41, "mean_states_per_eV_per_atom_in_ranges_from_the_fermi_level": {"−1.5 to 0 eV": 1.06, "−0.3 to 0 eV": 0.53, "0 to 0.3 eV": 0.49, "0 to 1.5 eV": 0.13}, "shares_at_the_fermi_level_percent": {"I 5p": 82, "Ag 4d": 12, "Tl 6p": 2, "Tl 6s": 1, "the rest": 3}, "states_at_the_fermi_level_per_eV_per_atom_of_its_element": {"Tl 6s": 0.017, "Tl 6p": 0.037, "Ag 4d": 0.24, "I 5p": 0.57}}, "ground_state": {"method": "r²SCAN+rVV10", "program": "our DFT code", "energy_above_hull_meV_per_atom": 86, "magnetic_order": "none"}, "notes_on_the_results": {"notes": ["Part of Tl 6p lies far down, among the s bands, which pull its lower mark down to −12.5 eV, and can pull its centre too, which comes out at −3.87 eV, so neither is given as a value.", "Within 1.5 eV of the Fermi level the density of states, per eV and atom and averaged over about 0.1 eV, is highest (1.50) at −1.10 eV. It stays above half of that from −2.53 to −0.28 eV, which reaches beyond those 1.5 eV. Within 1.5 eV of the Fermi level it is lowest (0.000) at the upper end of that range.", "The remaining notes are on the crystal's structure and ground state.", "The crystal's relaxation began in space group P2_1 with 10 atoms in the primitive cell, and ended within 0.03 Å of the higher symmetry of space group P2_1/m.", "Started from a learned potential's guess instead, DFT relaxes the crystal into another form, with space group P2_1/m and 36.40 Å³ per atom, which is 32 meV per atom lower.", "Another structure of this formula, one built by analogy in space group R3c, lies 33 meV per atom below the crystal.", "In our runs, under 1% of the halogen-rich crystals that began from a measured structure were metals without moments. So the real crystal may distort, split its valences or take moments, and have a gap, though HSE06 seldom opened one in such a metal's own structure."]}, "run_times": {"this_property": ["Our DFT code, r²SCAN+rVV10 single point with density of states (10 atoms, 150 k-points, 864-point k-mesh for the density of states): 2.2 min on 16 vCPUs (Intel Xeon)."]}}